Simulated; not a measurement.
{"formula": "K2SrP4O12", "space_group": "I-4", "property": "point defect", "of": {"defect": "K on Sr's site"}, "method": {"name": "r²SCAN supercell at one k-point, searched from several starting structures in PBEsol, corrected for its size, and set against HSE06's band edges", "program": "VASP 6.6.1, with our DFT code for the band edges and the permittivity, and pydefect 0.10.1 for the correction", "known_error": "This sort of defect wasn't checked systematically, but donors' levels deeper than 0.1 eV were 0.4 eV from measured ones on average, and anion vacancies' 0.6 eV, and localised holes were up to 0.8 eV too deep; formation energies were 0.5 eV off for Schottky and Frenkel pairs, nearly all in halides, and a like calculation of neutral oxygen vacancies was 0.8 eV off."}, "notes": ["Charges from +3 to −1 were calculated, in a supercell of 76 atoms whose images lie 10.5 Å apart. There, at one k-point, VASP relaxed 13 defect structures with PBEsol, and then, with r²SCAN, the best at each charge that the defect held. A relaxation stops, often at its first step in the second functional, once it is predicted to gain under 4 meV more in the first or 8 meV in the second, and that gain is counted. One that runs out of steps may have up to 50 meV left. The size correction (after Kumagai and Oba) uses a static permittivity of 5.5 to 6.1 by axis.", "The remaining notes are on the crystal's structure and ground state.", "The gap in r²SCAN is typically 20 to 30% too narrow, by our tests."], "caution": "Some of these results are doubtful; see the notes after them.", "values": {"host_band_gap_eV": 7.64, "stable_charges": [0, -1], "further_charges_may_be_stable": true, "transition_levels": [{"charges": "0/-1", "above_valence_band_eV": 2.03, "below_conduction_band_eV": 5.61, "kind": "hole localised at the defect"}], "formation_energy_with_fermi_level_at_valence_band_top_eV": {"0": 1.07, "-1": 3.1}, "formation_energy_with_fermi_level_in_mid_gap_eV": -0.73, "growth_for_these_energies": {"favours_the_defect": "most", "chemical_potentials_from_elements_at_0_K_eV": {"K": -4.29, "Sr": -8.95}, "in_equilibrium_with": ["O₂ gas at 1000 K and 1 bar", "solid KPO₃ from the Materials Project", "solid P₂O₅ from the Materials Project"]}, "opposite_growth": {"chemical_potentials_from_elements_at_0_K_eV": {"K": -2.76, "Sr": -5.42}, "in_equilibrium_with": ["elemental P", "solid Sr₃P₄O₁₃ from the Materials Project", "solid Sr₂P₂O₇ from the Materials Project"], "adds_to_formation_energy_eV": 2.0}, "unpaired_electrons": {"0": 1, "-1": 0}, "capture_of_a_carrier": {"charge_before": 0, "captures": "electron", "zero_phonon_line_eV": 5.61, "relaxation_energy_eV": 1.52, "mean_phonon_energy_meV": 84, "huang_rhys_factor": 18.1, "classical_barrier_to_nonradiative_capture_eV": 2.75, "emission_peak_if_radiative_eV": 4.09, "emission_width_at_300_K_eV": 0.88}}, "structure": {"cell": {"a": 7.441, "c": 10.164}, "sites": [["K", "4e", 0, 0, 0.1737], ["Sr", "2c", 0, 0.5, 0.25], ["P", "8g", 0.1586, 0.2193, 0.5338], ["O", "8g", 0.0535, 0.8045, 0.5651], ["O", "8g", 0.1134, 0.6926, 0.0415], ["O", "8g", 0.1887, 0.7521, 0.3369]], "relaxed_in": "r²SCAN", "starting_structure": "a measured one from the Crystallography Open Database"}, "ground_state": {"method": "r²SCAN", "program": "our DFT code", "energy_above_hull_meV_per_atom": 0, "magnetic_order": "none"}, "notes_on_the_results": {"notes": ["Aligned by the mean electrostatic potential, HSE06's valence-band top lies 0.84 eV below r²SCAN's, and its conduction-band bottom 0.27 eV above r²SCAN's, whose gap is 6.53 eV with the supercell's settings. Unless it is said below, a deep level stays put while those edges move, so its depth changes by that edge's shift.", "At the level (0/−1) the hole is localised on a pair of O that were 2.55 Å apart. Its energy is taken from the orbital that it empties, in the distorted cell with that orbital filled, since r²SCAN would spread it out, and moves with the valence-band top from r²SCAN to HSE06. It isn't known whether the defect can turn positive, since no starting structure put a second hole into the first one's distortion.", "At a charge of −1, it has 8 O at 2.64 to 2.91 Å, where Sr had 8 O at 2.50 to 2.69 Å. At a charge of 0 the defect has the localised hole. It is shared by two O, which close from 2.55 to 2.34 Å and hold 62% and 32% of its orbital.", "At a charge of 0 the defect can capture an electron from the conduction-band bottom, which frees 5.61 eV. The atoms then move, by 3.0 amu^½ Å in mass-weighted distance, and give 1.52 eV to phonons, so the emission peaks at 4.09 eV. Of that relaxation, 0.44 eV is the correction for the cell's size, mostly for the ions' polarisation beyond it. The motion and its forces are only those within the cell. By the forces that set off that motion, the phonons' mean energy is 84 meV, and so the Huang–Rhys factor is 18. That makes the band 0.84 eV wide at half its height in the cold, and 0.88 eV at 300 K. The two states' parabolas cross 2.7 eV up, which is the classical barrier to capture without light. Any error in HSE06's gap passes into these energies. Stiff modes rule the phonons' mean energy, so the Huang–Rhys factor is a lower bound. The electron is taken from its band's edge, though by this method it first traps itself in this crystal, by 1.46 eV, which would lower the zero-phonon line by as much. In our tests in GaN, this method's emission peaks were 0.15 to 0.9 eV too low.", "By this method a hole also traps itself in the perfect crystal, by 1.27 eV, so no more than the rest of its depth binds it to the defect.", "O₂ is taken as no richer than at 1000 K and 1 bar, and all else is at 0 K. With the Fermi level less than 4.55 eV below the conduction-band bottom its energy is below zero, so it would form until it had pushed the Fermi level back.", "Only the nearest neighbours are listed, so longer bonds may be left out. HSE06 often makes so wide a gap too narrow, by a few tenths of an eV or, in the widest, by over 2 eV, so levels may lie further from one edge or both than is given, and one just inside the true gap may be missed. The edges' error also passes into the formation energies of charged states, and of those with a shallow or localised carrier."]}, "run_times": {"this_property": ["Our DFT code, r²SCAN single point (19 atoms, 45 k-points): 7 s on 4 vCPUs (Intel Xeon).", "Our DFT code, HSE06 single point with band energies (19 atoms, 16 k-points, bands at 1 k-point): 42 s on 16 vCPUs (Intel Xeon).", "Our DFT code, r²SCAN single point with band energies (19 atoms, 4×4×4 k-mesh, bands at 4 k-points): 13 s on 4 vCPUs (Intel Xeon).", "Our DFT code, r²SCAN DFPT Γ-point phonons, permittivity and Born charges with their ground state (19 atoms, 45 k-points): 7.2 min on 16 vCPUs (Intel Xeon).", "pydefect, finite-size charge corrections, 21 runs: 2 to 4 s each on 4 vCPUs (AMD EPYC), summing to 62 s.", "Its runs, timed or not, include those on the perfect crystal, and any on an element, but not those behind its hull of competing phases."]}}